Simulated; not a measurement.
{"material": "amorphous Al₆₉Hf₃₁ oxynitride with 20% N", "family": "amorphous high-κ oxides", "design": {"base": "Al", "second": "Hf", "second_percent": 31, "third": null, "third_percent": 0, "fourth": null, "fourth_percent": 0, "nitrogen": 20}, "nominal_atomic_percent": {"Al": 27.55, "Hf": 12.38, "N": 12.01, "O": 48.06}, "method": "One cell of this glass, which learned potentials quenched from the melt and DFT then relaxed. One cell's values scatter about the glass's. Springs kept the hot anions from pairing. So fast a quench leaves more disorder than a real glass has, and the composition may really crystallise or unmix. VASP then calculated the cells in r²SCAN+rVV10 at one k-point, without spin. A cell counts as relaxed if no force is over 0.15 eV/Å. A learned potential proposes how the ions follow a strain or a field, and directions in which it slides are pinned. That can leave one cell's modulus a fifth too high. The moduli are Voigt's averages, an upper bound. Neighbours are counted within 1.32 times the cation's usual distance to its three nearest anions, and their means are over the cations. The mean bond length averages each kind of bond's median. The formation energy is from the elements' crystals and molecules, whose runs had their own cutoff and k-meshes, with no correction. The electrons' responses are plain r²SCAN's. The spectrum is of independent electrons on a finer mesh, with the empty bands raised by HSE06's shift. Tauc's line is fitted where α is 30,000 to 200,000 per cm, and no gap is given where it ends well below the cells' lowest transitions. The index is at 633 nm, from ε∞ in a finite field, with that spectrum's dispersion.", "check_against_measurements": {"summary": "Against measurements on dense films and bulk glasses of oxides and oxynitrides, this method's mean error, and its root-mean-square error in a change, were: density 1% low and 5% (45 cases); Young's modulus 18% low and 21% (29 cases); index 1% high and 3% (34 cases); dielectric constant κ 3% low and 37% (76 cases); Tauc gap 13% low and 23% (31 cases, and 1 with no value). Over amorphous materials of all sorts, they were 1% high and 2% for 50 bond lengths, and 1% high and 13% for 53 coordination numbers. No formation energy or thermal conductivity was compared.", "properties": {"density": {"bar": "met", "least_change_taken_as_resolved": "12%"}, "Young's modulus": {"bar": "missed, with an error in a change of 21% (23% among films), against a bar of 11% and 64% for predicting no change", "least_change_taken_as_resolved": "26%"}, "refractive index": {"bar": "missed, with an error in a change of 4.1% among films, against a bar of 3.5% and 19% for predicting no change", "least_change_taken_as_resolved": "7%"}, "dielectric constant κ": {"bar": "missed, with an error in a change of 37% (45% among films), against a bar of 15% and 90% for predicting no change", "least_change_taken_as_resolved": "57%"}, "Tauc gap": {"bar": "missed, with an error in a change of 23%, against a bar of 9% and 39% for predicting no change", "least_change_taken_as_resolved": "26%"}, "mean bond length": {"bar": "missed, with an error in a change of 2.7% among films, against a bar of 2% and 22% for predicting no change", "least_change_taken_as_resolved": "4%"}, "mean coordination number": {"bar": "missed, with an error in a change of 13% (15% among films), against a bar of 10% and 69% for predicting no change", "least_change_taken_as_resolved": "17%"}}}, "atoms_in_the_cell": {"Al": 28, "Hf": 12, "N": 12, "O": 48}, "density_g_per_cm3": 5.574, "youngs_modulus_gpa": 152.685, "mean_coordination": 5.15, "mean_bond_length_angstrom": 1.946, "formation_energy_ev_per_atom": -2.958, "bulk_modulus_gpa": 129.652, "shear_modulus_gpa": 58.557, "failures": [], "structure_from_the_learned_potential": {"cubic_cell_side_angstrom": 10.468, "positions_angstrom": {"Al": [[1.743, 0.176, 7.301], [9.432, 8.446, 6.941], [4.893, 5.996, 4.746], [9.79, 7.753, 3.498], [1.302, 6.192, 8.064], [2.128, 1.263, 9.996], [9.429, 0.099, 3.462], [7.124, 10.458, 0.015], [1.724, 6.434, 0.615], [1.954, 6.373, 3.042], [8.77, 3.112, 6.601], [4.427, 5.318, 2.169], [8.287, 6.187, 7.396], [4.537, 9.821, 9.495], [4.218, 6.636, 9.757], [7.017, 1.249, 4.971], [9.954, 10.286, 9.14], [7.237, 0.109, 7.621], [8.305, 2.6, 9.147], [2.029, 1.179, 4.411], [1.253, 8.324, 5.773], [3.269, 3.898, 8.779], [7.261, 5.288, 2.834], [7.312, 2.602, 2.068], [0.881, 3.208, 7.119], [4.818, 2.721, 3.943], [9.602, 5.143, 1.732], [9.753, 2.127, 0.925]], "Hf": [[3.423, 8.641, 3.722], [6.589, 7.935, 1.669], [3.889, 8.394, 7.018], [6.681, 5.112, 10.427], [4.471, 1.186, 6.608], [6.83, 8.575, 4.843], [2.187, 3.13, 1.753], [1.501, 9.611, 1.402], [5.852, 4.033, 7.263], [10.009, 2.959, 3.928], [9.151, 7.462, 9.962], [4.603, 0.427, 1.83]], "N": [[6.111, 10.396, 6.12], [3.508, 10.259, 7.85], [3.265, 0.039, 0.224], [2.732, 10.402, 2.937], [1.859, 4.488, 7.862], [2.563, 5.103, 1.702], [8.613, 9.523, 8.17], [9.963, 6.858, 7.953], [5.217, 6.495, 0.833], [8.515, 4.088, 3.056], [2.172, 7.804, 1.789], [7.987, 6.192, 1.248]], "O": [[8.409, 3.282, 0.42], [4.021, 2.358, 2.251], [10.325, 3.722, 5.759], [8.958, 1.494, 2.403], [4.833, 7.912, 5.303], [0.071, 6.202, 2.973], [0.562, 9.395, 7.051], [5.565, 9.433, 0.582], [2.633, 9.547, 5.512], [2.703, 2.903, 10.141], [5.003, 5.572, 6.429], [5.418, 9.153, 3.083], [6.106, 0.17, 8.987], [7.769, 7.573, 6.334], [7.943, 8.897, 0.469], [1.873, 7.414, 4.432], [9.776, 3.043, 8.134], [0.96, 0.808, 8.777], [3.842, 6.588, 3.375], [10.025, 8.149, 5.212], [6.288, 1.838, 3.435], [7.804, 4.631, 6.722], [6.493, 1.296, 1.04], [2.436, 6.618, 9.525], [8.472, 2.215, 5.123], [4.662, 8.077, 8.847], [0.244, 0.905, 4.308], [5.811, 2.685, 5.723], [4.597, 4.432, 3.848], [10.294, 9.259, 2.647], [3.771, 1.545, 4.795], [4.313, 2.752, 7.867], [1.668, 2.83, 3.676], [7.708, 1.845, 7.572], [8.05, 8.034, 3.25], [0.008, 6.103, 0.332], [1.773, 1.702, 6.408], [6.122, 4.199, 1.801], [7.541, 6.392, 9.021], [0.138, 9.015, 10.219], [6.373, 6.416, 3.833], [0.148, 3.598, 1.673], [6.861, 3.682, 9.026], [0.921, 1.34, 0.887], [4.665, 5.027, 9.12], [7.976, 10.249, 4.395], [8.879, 1.012, 10.061], [2.222, 7.347, 6.999]]}}, "structure_relaxed_by_dft": {"cubic_cell_side_angstrom": 10.452, "positions_angstrom": {"Al": [[1.741, 0.167, 7.294], [9.404, 8.432, 6.928], [4.884, 6.0, 4.74], [9.778, 7.744, 3.496], [1.307, 6.189, 8.062], [2.127, 1.256, 9.971], [9.408, 0.097, 3.469], [7.114, 10.443, 0.022], [1.716, 6.438, 0.628], [1.946, 6.347, 3.054], [8.77, 3.102, 6.579], [4.418, 5.312, 2.174], [8.269, 6.175, 7.382], [4.53, 9.806, 9.486], [4.221, 6.631, 9.749], [6.996, 1.251, 4.986], [9.932, 10.264, 9.117], [7.207, 0.101, 7.611], [8.294, 2.589, 9.122], [2.03, 1.161, 4.369], [1.25, 8.298, 5.785], [3.273, 3.901, 8.769], [7.248, 5.284, 2.817], [7.31, 2.605, 2.085], [0.894, 3.203, 7.109], [4.81, 2.718, 3.924], [9.58, 5.136, 1.714], [9.737, 2.128, 0.918]], "Hf": [[3.399, 8.621, 3.713], [6.577, 7.918, 1.672], [3.903, 8.388, 7.004], [6.667, 5.083, 10.404], [4.414, 1.197, 6.592], [6.805, 8.57, 4.828], [2.18, 3.121, 1.727], [1.5, 9.597, 1.388], [5.846, 4.023, 7.244], [10.005, 2.952, 3.912], [9.121, 7.447, 9.953], [4.611, 0.433, 1.84]], "N": [[6.074, 10.365, 6.114], [3.498, 10.243, 7.867], [3.263, 0.04, 0.236], [2.713, 10.394, 2.935], [1.875, 4.492, 7.834], [2.557, 5.099, 1.696], [8.585, 9.497, 8.161], [9.946, 6.84, 7.935], [5.204, 6.481, 0.846], [8.491, 4.069, 3.029], [2.173, 7.796, 1.806], [7.975, 6.196, 1.243]], "O": [[8.403, 3.29, 0.403], [4.021, 2.369, 2.236], [10.328, 3.715, 5.742], [8.951, 1.492, 2.402], [4.825, 7.889, 5.286], [0.064, 6.188, 2.965], [0.551, 9.385, 7.043], [5.553, 9.42, 0.592], [2.638, 9.529, 5.52], [2.71, 2.896, 10.119], [5.01, 5.58, 6.426], [5.399, 9.151, 3.086], [6.094, 0.177, 8.985], [7.745, 7.557, 6.321], [7.934, 8.888, 0.469], [1.852, 7.396, 4.438], [9.77, 3.033, 8.113], [0.951, 0.802, 8.764], [3.818, 6.57, 3.383], [10.006, 8.136, 5.21], [6.275, 1.825, 3.436], [7.799, 4.616, 6.707], [6.499, 1.295, 1.053], [2.441, 6.614, 9.526], [8.461, 2.216, 5.099], [4.672, 8.064, 8.831], [0.243, 0.903, 4.313], [5.801, 2.663, 5.718], [4.616, 4.429, 3.851], [10.285, 9.252, 2.649], [3.762, 1.55, 4.761], [4.303, 2.757, 7.849], [1.663, 2.813, 3.653], [7.701, 1.832, 7.542], [8.045, 8.044, 3.242], [0.006, 6.095, 0.324], [1.808, 1.698, 6.406], [6.117, 4.185, 1.792], [7.521, 6.371, 9.006], [0.138, 8.996, 10.201], [6.344, 6.433, 3.777], [0.147, 3.601, 1.66], [6.842, 3.653, 9.005], [0.919, 1.347, 0.883], [4.675, 5.02, 9.111], [7.959, 10.241, 4.408], [8.865, 1.01, 10.045], [2.229, 7.346, 7.01]]}}, "run_times": ["melt and quench on the learned potential PET-MAD-S 1.6 (with VASP's single points, to correct its pressure), 6 runs (98 to 103 atoms): 4,759 to 5,747 s each on 4 vCPUs (AMD EPYC).", "r²SCAN+rVV10 relaxation in VASP, 6 runs (98 to 103 atoms): 268 to 468 s each on 16 vCPUs (AMD EPYC, Intel Xeon).", "r²SCAN response to a field in VASP, 4 runs (98 to 103 atoms): 546 to 1,296 s each on 16 vCPUs (AMD EPYC, Intel Xeon).", "r²SCAN+rVV10 force constants in VASP, 4 runs (98 to 103 atoms): 387 to 667 s each on 16 vCPUs (AMD EPYC, Intel Xeon).", "r²SCAN+rVV10 elastic constants in VASP, 6 runs (98 to 103 atoms): 617 to 2,354 s each on 16 vCPUs (AMD EPYC, Intel Xeon).", "HSE06 levels in VASP, 4 runs (98 to 103 atoms): 133 to 279 s each on 16 vCPUs (AMD EPYC, Intel Xeon).", "r²SCAN optical spectrum in VASP, 4 runs (98 to 103 atoms): 444 to 706 s each on 16 vCPUs (AMD EPYC, Intel Xeon)."]}